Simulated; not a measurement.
{"formula": "Ho", "space_group": "R-3m", "property": "plasma frequency and Fermi velocity", "method": {"name": "r²SCAN", "program": "Our DFT code and BoltzTraP2 26.3.1", "known_error": "In our tests on 28 metals, its plasma frequencies missed the measured ones by 13% in the median and were mostly too high, most of all in the magnets Fe and FeSn, at 1.7 and 2.6 times the measured."}, "notes": ["BoltzTraP2 interpolated the bands from 256 irreducible k-points. The sums over the Fermi surface are at 300 K, without spin–orbit coupling. The plasma frequency is Drude's, unscreened. All electrons are taken to have one mean free path λ, which isn't calculated. Correlations that make electrons heavier are left out.", "These are the figures of the magnetic order that is given, and can change much with that order.", "The remaining notes are on the crystal's structure and ground state.", "Ho is calculated as trivalent, with its 4f electrons held in the core, so their moment and levels are left out. Its PAW file is pslibrary's, regenerated with an added f projector that was set by agreement with VASP.", "r²SCAN can give a metal moments that are too large, or that the real one lacks, and can choose the wrong order."], "values": {"plasma_frequency_eV": 3.0, "rms_fermi_velocity_1e5_m_per_s": 3.86, "resistivity_times_mean_free_path_1e-16_ohm_m2": 21.8, "lowest_plasma_frequency_eV": 1.72, "highest_plasma_frequency_eV": 3.46, "resistivity_times_mean_free_path_along_best_axis_1e-16_ohm_m2": 16.5, "resistivity_times_mean_free_path_along_worst_axis_1e-16_ohm_m2": 59.6}, "structure": {"cell": {"a": 3.566, "c": 25.643}, "sites": [["Ho", "3a", 0, 0, 0], ["Ho", "6c", 0, 0, 0.2223]], "relaxed_in": "r²SCAN", "starting_structure": "a calculated one from the Materials Project"}, "ground_state": {"method": "r²SCAN", "program": "our DFT code", "energy_above_hull_meV_per_atom": 0, "magnetic_order_without_4f_moments": "antiferromagnetic"}, "notes_on_the_results": {"notes": ["The plasma frequency is 3.46 eV in the ab plane and 1.72 along c, with a root mean square of 3.00. On their own k-mesh, these sums have 0.72 states per eV and atom at the Fermi level.", "The resistivity times λ is 16.5 × 10⁻¹⁶ Ω m² in the ab plane and 59.6 along c, with a harmonic mean of 21.8."]}, "run_times": {"this_property": ["Our DFT code, r²SCAN single point with band energies, 3 runs (3 atoms, 2,700 k-points, spin-polarised): from 33 s (bands at 111 k-points) to 61 s (bands at 320 k-points) on 16 vCPUs (AMD EPYC), summing to 2.4 min.", "BoltzTraP2, band interpolation and Boltzmann transport, 2 runs (3 atoms): 4 s (6 bands, 111 irreducible k-points) and 5 s (8 bands, 256 irreducible k-points) on 4 vCPUs (Intel Xeon).", "Together these used 39 vCPU-minutes."]}}